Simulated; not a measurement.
{"formula": "MnFeGa", "space_group": "I4mm", "property": "relaxed structure and formation energy", "method": {"name": "r²SCAN", "program": "dft", "known_error": "On magnetic metals in our tests, it missed measured formation enthalpies by 0.08 eV per atom and volumes by 2% on average. Its competing phases and elements may have used any of our builds. Put on one zero, their energies agreed within 0.13 meV per atom in nine of ten, but about one magnetic run in fifty ended in another state."}, "notes": ["A learned potential took the relaxation's first steps, and DFT finished it. No distortion of lower symmetry was looked for, except any that an order of spins or orbitals brings, so the crystal may be unstable against one.", "The hull is built from a list of measured and predicted phases of these elements, in the same method. Most of those were relaxed by a learned potential and then loosely by DFT, which in a few left the potential's cell as it was.", "In our tests the cohesive energies of 22 transition metals missed by 0.4 eV per atom on average, and a compound carries its elements' errors in proportion.", "The states at the Fermi level are averaged over about 0.1 eV.", "The formation energy is relative to antiferromagnetic δ-Mn (lower in r²SCAN than its usual form), ferromagnetic bcc Fe and α-Ga.", "r²SCAN puts the magnetic metals Cr, Fe and Co too low in energy beside many of their compounds, so one that has been made can seem unstable, most of all where that element is among its competing phases. In our tests, the formation energies of CoSb, Co₂P, Zr₂Co, HfCo₂, FeGe, FeSi and Cr₃Si lay about 0.1 to 0.2 eV per atom above measured ones, but those of Pt's alloys with Cr or Fe (CrPt₃, FePt, FePt₃ and Fe₃Pt) lay about as far below.", "r²SCAN can give a metal moments that are too large, or that the real one lacks, and can choose the wrong order.", "r²SCAN's large moments on Mn made several metals' volumes over 5% too large in our tests."], "caution": "Some of these results are doubtful; see the notes after them.", "values": {"formation_energy_eV_per_atom": -0.075, "energy_above_hull_meV_per_atom": 98, "cohesive_energy_eV_per_atom": 3.65, "band_gap_eV": 0.0, "states_at_fermi_level_per_eV_per_atom": 0.91, "unenhanced_sommerfeld_coefficient_mJ_per_K2_per_mol_of_atoms": 2.13, "density_g_per_cm3": 7.5, "volume_Å3_per_atom": 13.32, "magnetic_order": "ferromagnetic", "kind_of_order_is_decided_in_this_method": true, "net_moment_μB_per_formula_unit": 6.0, "dimensions_of_bonding": 3, "is_polar": true, "nearest_neighbours_Å": {"Fe–Ga": 2.55, "Mn–Fe": 2.58}, "neighbours": {"Mn": "5 Fe (4 at 2.58 and 1 at 2.84 Å), 5 Ga (4 at 2.64 and 1 at 2.75 Å) and 4 Mn at 3.07 Å", "Fe": "5 Ga (4 at 2.55 and 1 at 2.91 Å) and 5 Mn (4 at 2.58 and 1 at 2.84 Å)", "Ga": "5 Fe (4 at 2.55 and 1 at 2.91 Å) and 5 Mn (4 at 2.64 and 1 at 2.75 Å)"}, "shortest_distances_of_other_pairs_Å": {"Fe–Fe": 3.07, "Ga–Ga": 3.07}, "lowest_mixture_of_other_formulas": [{"formula": "Fe3Ga", "space_group": "Pm-3m", "share_of_atoms": 0.444, "formation_energy_eV_per_atom": -0.126, "structure_is_from": "the Materials Project"}, {"formula": "MnGa", "space_group": "P4/mmm", "share_of_atoms": 0.333, "formation_energy_eV_per_atom": -0.236, "structure_is_from": "the Materials Project"}, {"formula": "Mn3Ga", "space_group": "I4/mmm", "share_of_atoms": 0.222, "formation_energy_eV_per_atom": -0.172, "structure_is_from": "the Materials Project"}], "energy_above_that_mixture_meV_per_atom": 98}, "structure": {"cell": {"a": 3.067, "c": 8.495}, "sites": [["Mn", "2a", 0, 0, 0], ["Fe", "2a", 0, 0, 0.3345], ["Ga", "2a", 0, 0, 0.6767]], "relaxed_in": "r²SCAN", "before_relaxation": {"source": "a calculated one from the Alexandria database", "space_group": "I4mm", "cell": {"a": 2.635, "c": 10.399}, "sites": [["Mn", "2a", 0, 0, 0], ["Fe", "2a", 0, 0, 0.3504], ["Ga", "2a", 0, 0, 0.677]]}}, "notes_on_the_results": {"notes": ["The crystal's relaxation moved far from the starting structure.", "Another structure of this formula, one from OQMD in space group Pnma, lies 86 meV per atom below the crystal. That structure has a formation energy of −0.160 eV per atom and 13.2 Å³ per atom, and is listed with 12 atoms in its primitive cell. On its own mesh of k-points, that structure's gap is zero in r²SCAN."]}, "run_times": {"relaxation_and_ground_state": ["The learned potential PET-OMat, first guess at the structure, which DFT may not use (3 atoms): 10 s on 4 vCPUs (AMD EPYC).", "r²SCAN single point, 18 runs (spin-polarised): from 6 s (3 atoms, 243 k-points) to 20 s (6 atoms, 800 k-points, light settings) on 4 vCPUs (AMD EPYC), summing to 3.6 min.", "r²SCAN single point, 5 runs (spin-polarised): from 8 s (6 atoms, 800 k-points, light settings) to 21 s (12 atoms, 576 k-points) on 16 vCPUs (AMD EPYC), summing to 70 s.", "r²SCAN relaxation, 3 runs (spin-polarised): from 21 s (3 atoms, 864 k-points, 7 steps) to 39 s (3 atoms, 1,125 k-points, 13 steps) on 4 vCPUs (AMD EPYC), summing to 88 s.", "r²SCAN relaxation, 5 runs (spin-polarised): from 11 s (6 atoms, 484 k-points, 6 steps) to 21 s (12 atoms, 288 k-points, 6 steps) on 16 vCPUs (AMD EPYC), summing to 83 s.", "r²SCAN single point with band energies (3 atoms, 5,400 k-points, bands at 460 k-points, spin-polarised): 20 s on 16 vCPUs (AMD EPYC).", "Together these used 67 vCPU-minutes."]}}